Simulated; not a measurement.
{"formula": "AlMo4Se8", "space_group": "F-43m", "property": "refractive index and optical absorption", "method": {"name": "r²SCAN by independent particles, moved to HSE06's gap, without excitons, local fields, phonons or spin–orbit coupling", "program": "dft", "known_error": "We have no test on magnets, and in our tests on 54 other crystals with direct gaps over 1.2 eV, it missed the refractive index measured below the gap by 3% on average."}, "notes": ["The onsets share the error of HSE06's gap. We have no test on such magnets, and in our tests on 44 magnetic insulators of 3d metals HSE06 missed the measured gap by 0.7 eV on average.", "The remaining notes are on the crystal's structure and ground state.", "r²SCAN can choose the wrong magnetic order, or give one to a crystal that really has none."], "caution": "Some of these results are doubtful; see the notes after them.", "values": {"refractive_index_at_long_wavelengths": 3.44, "electronic_permittivity": 11.9, "refractive_index_at_589_nm": 3.87, "abbe_number": null, "onset_of_direct_absorption_at_1_per_μm_eV": 0.91, "onset_above_band_gap_eV": 0.01, "onset_of_direct_absorption_at_10_per_μm_eV": 1.19, "direct_absorption_at_589_nm_per_μm": 2.5, "efficiency_of_an_ideal_solar_cell_0.5_μm_thick_by_direct_absorption_percent": 21.9}, "structure": {"cell": {"a": 10.252}, "sites": [["Al", "4a", 0, 0, 0], ["Mo", "16e", 0.4007, 0.4007, 0.4007], ["Se", "16e", 0.1353, 0.1353, 0.1353], ["Se", "16e", 0.6351, 0.6351, 0.6351]], "relaxed_in": "r²SCAN", "starting_structure": "a calculated one, made by putting other elements into a structure from the Materials Project or the Crystallography Open Database and relaxing it with the learned potential PET-OMat"}, "ground_state": {"method": "r²SCAN", "program": "dft", "energy_above_hull_meV_per_atom": 8, "magnetic_order": "ferromagnetic", "kind_of_order_is_decided_in_this_method": false}, "notes_on_the_results": {"notes": ["Every transition is moved up by 0.58 eV, which makes the least direct gap 0.91 eV, as in HSE06. That is also its band gap, to within 0.02 eV.", "The transition across r²SCAN's least direct gap, at X, is forbidden or nearly so: its Kane energy 2|p|²/m is under 0.01 eV. The first transition at that point whose mean Kane energy is 1 eV or more lies 2.30 eV higher.", "The polarisations' onsets lie close together: their spread, from where one reaches 1 per μm to where all do, is 0.05 eV.", "Up to 8 eV, the mean ε₂, smoothed by 0.1 eV, has peaks of 2.9 at 1.2 eV, 2.2 at 1.9 eV, 15 at 4.1 eV and 15 at 5.7 eV.", "Light of 589 nm lies above the direct gap, so the index there is the real part of a complex one, which we haven't tested and which can change fast with the wavelength. The mean index rises by 0.5643 from 656 to 486 nm, for an Abbe number of 5.1, which doesn't count, since the crystal absorbs at or near those wavelengths.", "Sunlight (AM1.5G) offers 52.1 mA/cm² above the band gap of 0.90 eV, of which a film 500 nm thick on a mirror, with no reflection at its front, absorbs 39.3. With only the radiative loss of a perfect absorber with that gap, a film's efficiency would be 21.9%. That is as uncertain as the absorption near the edge.", "The shift exceeds the gap that it corrects, so the strength of the absorption near the edge is uncertain. Where that absorption is strong, the index is uncertain too, even at long wavelengths. In a magnet one shift for all transitions is crude, and those within an ion's own shell, which colour many such crystals, are missing. Its magnetic order, with its orbitals, has less symmetry than the given structure, and so adds to any difference between polarisations. Domains, or warmth, would average that part out.", "The order of its spins splits polarisations that the given structure makes alike, so the spread of the onsets is unsure, and the birefringence may owe something to that order.", "HSE06 can hold up moments and open a false gap in a compound of a 4d or 5d metal that is really a metal, as many ruthenates and molybdates are.", "The remaining notes are on the crystal's structure and ground state.", "The magnetic order is undecided, since the lowest states are too close to rank with confidence.", "A distortion to a lower symmetry strains the crystal by up to 0.9% and shifts atoms by up to 0.05 Å, which is averaged out in the structure that is given.", "In r²SCAN, a gap as narrow as this crystal's is often half the real one, or less."]}, "run_times": {"this_property": ["HSE06 single point with band energies, 2 runs (13 atoms, 3×3×3 k-mesh, bands at 5 k-points, spin-polarised): 69 to 94 s each on 16 vCPUs.", "PBEsol+U single point, 2 runs (13 atoms, 2×2×2 k-mesh, spin-polarised): 6 s each on 4 vCPUs.", "PBEsol+U search for the lowest filling of the orbitals (13 atoms, 2×2×2 k-mesh, spin-polarised, light settings): 3.0 min on 4 vCPUs (Intel Xeon 6975P-C).", "HSE06 single point with band energies (13 atoms, 3×3×3 k-mesh, bands at 5 k-points, spin-polarised): 2.8 min on 16 vCPUs (AMD EPYC).", "r²SCAN single point with independent-particle optics (13 atoms, 144 k-points, 72-point k-mesh for the optics, 166 bands, k·p interpolation between the k-points, spin-polarised): 50 s on 16 vCPUs (AMD EPYC).", "r²SCAN single point with independent-particle optics (13 atoms, 144 k-points, 1 k-point for the optics, 37 empty bands, spin-polarised): 41 s on 16 vCPUs (AMD EPYC).", "Together these used 2.1 vCPU-hours."]}}